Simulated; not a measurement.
{"formula": "SrNbF6", "space_group": "C2", "property": "relaxed structure and formation energy", "method": {"name": "r²SCAN", "program": "dft", "known_error": "On oxides and halides in our tests, it missed measured formation enthalpies by 0.07 eV per atom and volumes by 1% on average. Its competing phases and elements may have used any of our builds. Put on one zero, their energies agreed within 0.13 meV per atom in nine of ten, but about one magnetic run in fifty ended in another state."}, "notes": ["A learned potential took the relaxation's first steps, and DFT finished it. No distortion of lower symmetry was looked for, except any that an order of spins or orbitals brings, so the crystal may be unstable against one.", "The hull is built from a list of measured and predicted phases of these elements, in the same method. Most of those were relaxed by a learned potential and then loosely by DFT, which in a few left the potential's cell as it was.", "In our tests the cohesive energies of 22 transition metals missed by 0.4 eV per atom on average, and a compound carries its elements' errors in proportion.", "A label such as F1 counts that element's sites, in the structure's order.", "The formation energy is relative to fcc Sr (ferromagnetic in r²SCAN, unlike the real metal; the moments lower that metal by about 8 meV per Sr atom), bcc Nb and F₂ molecules.", "Its gap is called direct or indirect in the zone of the magnetic cell, which is 4 times as large as the crystal's primitive cell and folds its bands.", "r²SCAN can choose the wrong magnetic order, or give one to a crystal that really has none."], "caution": "Some of these results are doubtful; see the notes after them.", "values": {"formation_energy_eV_per_atom": -3.616, "energy_above_hull_meV_per_atom": 66, "cohesive_energy_eV_per_atom": 5.3, "band_gap_eV": 0.93, "gap_is_direct": true, "least_direct_gap_eV": 0.93, "density_g_per_cm3": 3.58, "volume_Å3_per_atom": 17.08, "magnetic_order": "antiferromagnetic", "kind_of_order_is_decided_in_this_method": false, "net_moment_μB_per_formula_unit": 0.0, "dimensions_of_bonding": 3, "is_polar": true, "nearest_neighbours_Å": {"Nb–F": 1.97, "Sr–F": 2.41}, "neighbours": {"Sr": "6 F (2 at 2.41, 2 at 2.43 and 2 at 2.44 Å) [SrF₆ octahedron, angles 78 to 108°]", "Nb": "6 F (2 at 1.97, 2 at 1.98 and 2 at 2.01 Å) [NbF₆ octahedron, angles 82 to 99°]", "F1": "1 Nb at 1.98 Å and 1 Sr at 2.41 Å", "F2": "1 Nb at 2.01 Å and 1 Sr at 2.44 Å", "F3": "1 Nb at 1.97 Å and 1 Sr at 2.43 Å"}, "lowest_mixture_of_other_formulas": [{"formula": "SrNbF7", "space_group": "P2_1/m", "share_of_atoms": 0.675, "formation_energy_eV_per_atom": -3.729, "structure_is_by_analogy": true}, {"formula": "Nb2F5", "space_group": "Im-3m", "share_of_atoms": 0.175, "formation_energy_eV_per_atom": -3.022, "structure_is_from": "the Materials Project"}, {"formula": "SrF2", "space_group": "Fm-3m", "share_of_atoms": 0.15, "formation_energy_eV_per_atom": -4.24, "structure_is_from": "the Materials Project"}], "energy_above_that_mixture_meV_per_atom": 66}, "structure": {"cell": {"a": 4.993, "b": 10.192, "c": 5.372, "beta": 91.53}, "sites": [["Sr", "2a", 0, 0, 0], ["Nb", "2b", 0, 0.6788, 0.5], ["F", "4c", 0.1165, 0.8212, 0.2769], ["F", "4c", 0.1237, 0.5368, 0.2714], ["F", "4c", 0.1756, 0.1671, 0.2839]], "relaxed_in": "r²SCAN", "before_relaxation": {"source": "a calculated one from the Alexandria database", "space_group": "P312", "cell": {"a": 5.547, "c": 5.441}, "sites": [["Sr", "1a", 0, 0, 0], ["Nb", "1d", "1/3", "2/3", 0.5], ["F", "6l", 0.0502, 0.3711, 0.2759]]}}, "notes_on_the_results": {"notes": ["The crystal's relaxation began in space group P312 with 8 atoms in the primitive cell, and didn't keep that symmetry.", "Through its 6 F, Sr shares corners with 6 Nb. Through its 6 F, Nb shares corners with 6 Sr.", "Another structure of this formula, one from OQMD in space group Fm-3m, lies 1 meV per atom below the crystal, which counts as a tie, and its volume is about 24% larger.", "The magnetic order is undecided, since the lowest states are too close to rank with confidence.", "The gap depends on the order: in r²SCAN and on the same k-points, another state, with a net moment of 1.0 μB per formula unit, has a gap that is 0.10 eV narrower.", "Without a U, the gap in r²SCAN of a compound with moments on an open d shell can be several times too narrow."]}, "run_times": {"relaxation_and_ground_state": ["The learned potential PET-MAD, first guess at the structure, which DFT may not use (8 atoms): 15 s on 4 vCPUs (AMD EPYC).", "r²SCAN single point, 5 runs (spin-polarised): from 18 s (8 atoms, 6×6×6 k-mesh, light settings) to 45 s (16 atoms, 108 k-points, light settings) on 4 vCPUs (AMD EPYC), summing to 2.2 min.", "r²SCAN single point (8 atoms, 9×9×9 k-mesh, spin-polarised): 25 s on 16 vCPUs (AMD EPYC).", "r²SCAN relaxation (8 atoms, 7×7×7 k-mesh, spin-polarised, 6 steps): 48 s on 16 vCPUs (AMD EPYC).", "r²SCAN single point, 4 runs (8 atoms): from 8 s (6×6×6 k-mesh, light settings) to 39 s (256 k-points, spin-polarised) on 4 vCPUs (AMD EPYC), summing to 80 s.", "r²SCAN single point, 6 runs (spin-polarised): from 12 s (16 atoms, 108 k-points, light settings) to 48 s (32 atoms, 96 k-points, light settings) on 16 vCPUs (AMD EPYC), summing to 3.0 min.", "r²SCAN relaxation, 6 runs (spin-polarised): from 13 s (16 atoms, 81 k-points, 2 steps) to 98 s (32 atoms, 36 k-points, 16 steps) on 16 vCPUs (AMD EPYC), summing to 4.5 min.", "r²SCAN single point with band energies, 2 runs (32 atoms, 96 k-points, spin-polarised): 2.1 min (bands at 49 k-points) and 2.6 min (bands at 108 k-points) on 16 vCPUs.", "Together these used 3.8 vCPU-hours."]}}